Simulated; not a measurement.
{"formula": "CuAg5", "space_group": "P4/mmm", "property": "surface energy and work function", "of": {"face": "(0 0 1)", "terminations": ["Ag, with Ag at 2.09 Å, Ag at 4.18 Å and Cu at 5.93 Å beneath it as cut", "Ag, with Ag at 2.09 Å and Cu at 3.85 Å beneath it as cut"]}, "method": {"name": "r²SCAN on a slab", "program": "dft", "known_error": "In our r²SCAN tests, work functions were 0.2 eV too low on average and up to 0.7 (37 faces of 16 crystals), and five elements' mean surface energies within 21% of measurement; compounds' are untested."}, "notes": ["The surface stress is rough: in our test on one face of a metal, it went from 0.8 to 1.9 N/m with the mesh and the thickness.", "The cut breaks 48.5 Ag–Ag (2.91 Å) bonds per nm², for the two new faces together.", "The slab's two sides differ, so its energy and stress are their means, and any pair of numbers is in the order of the terminations.", "The slab is bare and stoichiometric. A learned potential (PET-OMat) chose its cut and starting positions, from which r²SCAN relaxed it, with its middle held. A reconstruction may have been missed, and no other thickness was tried."], "structure": {"cell": {"a": 2.873, "c": 11.868}, "sites": [["Cu", "1a", 0, 0, 0], ["Ag", "1d", 0.5, 0.5, 0.5], ["Ag", "2g", 0, 0, 0.3243], ["Ag", "2h", 0.5, 0.5, 0.1481]], "relaxed_in": "r²SCAN", "starting_structure": "a calculated one from the Open Quantum Materials Database", "slab": {"atoms": 6, "thickness_A": 11.9, "surface_cell": {"a": 2.87, "b": 2.87, "gamma": 90.0}}}, "values": {"mean_surface_energy_J_per_m2": 1.01, "work_function_eV": [4.24, 4.29], "mean_tensile_surface_stress_averaged_over_directions_N_per_m": 1.2, "outer_atoms_move_out_from_slab_middle_A": [{"Ag": -0.05}, {"Ag": -0.03}]}, "ground_state": {"method": "r²SCAN", "program": "dft", "energy_above_hull_meV_per_atom": 44, "magnetic_order": "none"}, "notes_on_the_results": {"notes": ["Another cut of this face gives 0.98 J/m², as the mean of its two sides."]}, "run_times": {"this_property": ["The learned potential PET-OMat, first guess at the structure, which DFT may not use (6 atoms): 11 s on 4 vCPUs (AMD EPYC).", "The learned potential PET-OMat, screening and relaxations of candidate slabs, 3 runs (at most 112 atoms): from 33 s (1 face) to 4.9 min (14 faces) on 16 vCPUs (AMD EPYC), summing to 7.5 min.", "r²SCAN relaxation in a fixed cell, 3 runs (cell with vacuum, 4 steps): from 52 s (30 atoms, 39 k-points) to 3.6 min (60 atoms, 26 k-points) on 16 vCPUs (Intel Xeon), summing to 5.7 min.", "r²SCAN relaxation in a fixed cell, 2 runs (6 atoms, 169 k-points, cell with vacuum, 4 steps): 21 to 22 s each on 4 vCPUs (Intel Xeon).", "r²SCAN single point, 4 runs: from 38 s (12 atoms, 1,311 k-points) to 3.1 min (60 atoms, 57 k-points, cell with vacuum) on 16 vCPUs (Intel Xeon), summing to 5.9 min.", "r²SCAN single point, 5 runs (6 atoms): from 38 s (361 k-points, cell with vacuum) to 72 s (2,128 k-points) on 4 vCPUs (Intel Xeon), summing to 4.1 min.", "Together these used 5.4 vCPU-hours.", "These runs were for 5 cuts of its faces together."]}}